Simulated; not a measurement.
{"formula": "Y5Pt2Sb", "space_group": "I4/mcm", "property": "orbital make-up of the electronic states", "method": {"name": "r²SCAN, with Löwdin's projections of the states", "program": "our DFT code", "known_error": "In our tests on 61 crystals, our DFT code and VASP agreed within 0.05 eV on a centre and 1 point on a share nine times in ten, but another choice of orbitals often changes a share by 10 to 60% of itself, and typically moves a centre by 0.1 eV, or by 0.3 for an early metal's d and 0.7 for a metal's p."}, "notes": ["Our DFT code projects the states on free atoms' orbitals, made orthogonal by Löwdin's method, and our own script averages over energy, so counts and shares are approximate.", "A shell's centre is the mean energy of the middle 80% of its filled states, over all its element's atoms, and its marks are the means around their 10% and 90% points. Its count includes its share of the bonds, so a formally empty shell has one too.", "Energies are from the Fermi level, and states are counted down to −12 eV, or −17 for Y 4d, Sb 5s and Sb 5p. A shell may have gaps between its marks, so its centre is a mean and needn't be a level. Weight in a distant band can pull a mark far out, and the centre too.", "Densities of states are of both spins, and are converged to about 5%, except beside narrow peaks and in dips. Those at the Fermi level are averaged over about 0.1 eV, so beside a steep edge they take in its tail.", "The rest of the states lies in shells that aren't named, such as most elements' outer s, or in no orbital, as between the atoms. Most metals' empty p shells aren't projected on, so their neighbours' counts and shares take in part of that weight.", "The d shell of Y is wide enough to take in part of the neighbours' states, so its weight in the filled states and at the Fermi level can be too high.", "These states are calculated without spin–orbit coupling, which would split Pt 5d and Sb 5p."], "structure": {"cell": {"a": 7.785, "c": 13.557}, "sites": [["Y", "4c", 0, 0, 0], ["Y", "16l", 0.1566, 0.6566, 0.1386], ["Pt", "8h", 0.3615, 0.8615, 0], ["Sb", "4a", 0, 0, 0.25]], "relaxed_in": "r²SCAN", "starting_structure": "a calculated one from the Materials Project"}, "values": {"filled_shells": {"Y 4d": {"electrons_per_atom": 2.0, "centre_eV": -2.1, "lower_mark_eV": -4.6, "upper_mark_eV": -0.2}, "Pt 5d": {"electrons_per_atom": 8.9, "centre_eV": -3.66, "lower_mark_eV": -4.4, "upper_mark_eV": -2.8}, "Sb 5s": {"electrons_per_atom": 1.5, "centre_eV": -9.86, "lower_mark_eV": -10.0, "upper_mark_eV": -8.5}, "Sb 5p": {"electrons_per_atom": 3.9, "centre_eV": -3.11, "lower_mark_eV": -4.3, "upper_mark_eV": -1.7}}, "states_at_the_fermi_level_per_eV_per_atom": 0.73, "mean_states_per_eV_per_atom_in_ranges_from_the_fermi_level": {"−1.5 to 0 eV": 0.65, "−0.3 to 0 eV": 0.84, "0 to 0.3 eV": 0.76, "0 to 1.5 eV": 0.95}, "shares_at_the_fermi_level_percent": {"Y 4d": 75, "Pt 5d": 5, "Sb 5p": 2, "the rest": 18}, "states_at_the_fermi_level_per_eV_per_atom_of_its_element": {"Y 4d": 0.87, "Pt 5d": 0.13, "Sb 5s": 0.015, "Sb 5p": 0.13}}, "ground_state": {"method": "r²SCAN", "program": "our DFT code", "energy_above_hull_meV_per_atom": 11, "magnetic_order": "none"}, "notes_on_the_results": {"notes": ["Within 1.5 eV of the Fermi level the density of states, per eV and atom and averaged over about 0.1 eV, is highest (1.35) at +0.70 eV. Within 1.5 eV of the Fermi level it is lowest (0.18) at the lower end of that range."]}, "run_times": {"this_property": ["Our DFT code, r²SCAN single point with density of states (16 atoms, 6×6×6 k-mesh, 10×10×10 k-mesh for the density of states): 37 s on 16 vCPUs (AMD EPYC)."]}}